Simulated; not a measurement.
{"molecule": "PdMe2", "what": "The cross section and rate for the ionisation of dimethylpalladium by electrons, with its polarisability, in the gas", "formula": "C2H6Pd", "ligands": {"Me": "methyl"}, "about": "Each species is calculated as one molecule in vacuum, in its lowest form found. Molecules are chosen to fill series, and some have never been made.", "series": ["The ions of MMe2, in the gas", "The ions of PdX2, in the gas"], "method": {"structure": "The lowest form found of the neutral, a singlet, from starts that the learned potential OrbMol-v2 proposed. It was relaxed in ωB97X-D3(BJ), in PySCF.", "cross_section": "The binary-encounter-Bethe (BEB) model of Kim and Rudd (Phys. Rev. A 50, 3954), a formula with no fitted constant, on the binding and kinetic energies of Hartree–Fock orbitals from PySCF 2.15.1. Those are in def2-TZVP. The level with the largest share (91%) of the orbital that ωB97X-D3(BJ)'s ion lacks is moved to ωB97M-V's vertical ionisation energy, as is any that lies above that, and the others keep Hartree–Fock's energies, which are often too deep. The rates depend strongly on those levels, so they're rougher than the peak. It's the total over all the ions that a collision gives, but leaves out excitation followed by autoionisation. Orbitals of like energies are listed together. Atoms beyond Ne have that basis uncontracted, and SBKJC core potentials, after Huo and Kim (Chem. Phys. Lett. 319, 576). Ionisation from those cores is left out.", "on_G₀W₀'s_levels": "The same sum, on ωB97X-D3(BJ)'s orbitals in that basis, with their binding energies from PySCF's G₀W₀ (density-fitted, by analytic continuation), and with no level moved. Each estimates a band of the photoelectron spectrum, without spin–orbit coupling, though beyond about 20 eV a real band often breaks up into satellites. Levels that DFT puts deeper than 40 eV only keep DFT's energies, and are marked so. A level's make-up is Löwdin's, in the free atoms' orbitals.", "dipole_and_polarisability": "ωB97M-V without its VV10 term, in PySCF, with all electrons in x2c-TZVPPall and diffuse functions. The polarisability is the electronic part alone, from the dipole in small static fields."}, "checks_against_measurements": ["On 1 measured peak cross section of a transition metal's compound, BEB on Hartree–Fock's levels is off by 0.30 Å² (2.0%), but that is too few to judge. BEB on G₀W₀'s levels is off by 9.7%.", "The rates, and the cross sections away from the peak, aren't checked.", "On 23 measured first photoelectron bands of transition metals' compounds (mostly closed shells), G₀W₀ is off by a mean of 0.25 eV (2.6%) and at most 0.7 eV, which passes the limit of 5% that was set beforehand. Their deeper levels aren't checked.", "On 16 measured polarisabilities (of hydrides, halides, three metallocenes and OsO4), ωB97M-V is off by a mean of 0.31 Å³ (3.6%), which passes the limit of 6% that was set beforehand, as do its trends. It had no case like this one, so this counts as unchecked."], "vertical_ionisation_energy_eV": {"ωB97M-V": 8.25, "PBE0-D3(BJ)": 8.24, "r²SCAN-D4": 8.22, "B2GP-PLYP-D3(BJ)": 8.35, "CCSD(T)": 8.39}, "Hartree–Fock_orbitals_[binding_eV,kinetic_eV,electrons]": [[8.6, 39.3, 2, "moved to the ionisation energy"], [11.4, 78.0, 4], [11.7, 73.6, 2], [11.9, 54.7, 2], [12.3, 67.6, 2], [14.2, 27.0, 2], [14.6, 32.8, 2], [15.1, 29.8, 2], [15.7, 35.1, 2], [24.5, 34.1, 4], [68.5, 70.2, 6], [107.8, 44.7, 2], [304.9, 436.0, 4]], "BEB_cross_section_Å²": {"10 eV": 0.326, "12 eV": 0.765, "15 eV": 2.09, "20 eV": 4.8, "30 eV": 8.43, "50 eV": 11.4, "70 eV": 12.1, "100 eV": 11.8, "200 eV": 9.62, "500 eV": 5.78, "1000 eV": 3.54}, "its_peak": {"eV": 76, "Å²": 12.1}, "BEB_rate_coefficient_for_Maxwellian_electrons_m³_per_s": {"kT = 2 eV": {"value": 4.6e-16, "with_the_methods'_highest_and_lowest_ionisation_energies": [4.3e-16, 4.7e-16]}, "kT = 3 eV": {"value": 3.1e-15, "with_the_methods'_highest_and_lowest_ionisation_energies": [3e-15, 3.1e-15]}, "kT = 5 eV": {"value": 1.8e-14, "with_the_methods'_highest_and_lowest_ionisation_energies": [1.8e-14, 1.8e-14]}, "kT = 10 eV": {"value": 8.7e-14, "with_the_methods'_highest_and_lowest_ionisation_energies": [8.6e-14, 8.8e-14]}}, "on_G₀W₀'s_levels": {"G₀W₀_levels_[binding_eV,kinetic_eV,electrons,make-up]": [[8.1, 51.1, 2, "47% Pd 4d, 39% C 2p"], [9.3, 79.3, 4, "92% Pd 4d"], [9.6, 77.6, 2, "84% Pd 4d"], [10.8, 54.0, 2, "49% Pd 4d, 44% C 2p"], [11.4, 58.5, 2, "59% Pd 4d, 34% C 2p"], [13.6, 28.9, 4, "56% C 2p, 36% H 1s"], [14.1, 27.7, 2, "55% C 2p, 34% H 1s"], [14.4, 30.0, 2, "52% C 2p, 30% H 1s"], [21.6, 35.1, 4, "52% C 2s, 41% H 1s"], [59.7, 70.7, 6, "99% Pd 4p", "DFT's"], [95.0, 45.4, 2, "98% Pd 4s", "DFT's"], [279.2, 435.6, 4, "99% C 1s", "DFT's"]], "BEB_cross_section_Å²": {"10 eV": 0.453, "12 eV": 1.41, "15 eV": 3.22, "20 eV": 6.38, "30 eV": 10.5, "50 eV": 13.6, "70 eV": 14.2, "100 eV": 13.9, "200 eV": 11.1, "500 eV": 6.64, "1000 eV": 4.05}, "its_peak": {"eV": 73, "Å²": 14.2}, "BEB_rate_coefficient_for_Maxwellian_electrons_m³_per_s": {"kT = 2 eV": 7e-16, "kT = 3 eV": 4.6e-15, "kT = 5 eV": 2.5e-14, "kT = 10 eV": 1.1e-13}, "agreement": "Its first level, at 8.14 eV, is 2% below ωB97M-V's vertical ionisation energy without its spin–orbit shift. Its peak is 18% above that on Hartree–Fock's levels, and its rate at kT = 3 eV is 46% above theirs."}, "in_ωB97M-V": {"dipole_moment_D": 1.5, "mean_polarisability_Å³": 9.78}, "atoms_in_ωB97X-D3(BJ)_Å": "Pd 0.000 0.000 0.000; C -0.190 1.954 0.249; H 0.526 2.328 0.982; H -1.206 2.217 0.545; H 0.032 2.378 -0.740; C -0.461 -0.326 1.896; H 0.258 0.148 2.565; H -0.409 -1.418 2.006; H -1.470 0.021 2.120", "run_times": ["ωB97X-D3(BJ) relaxations of a neutral species, with its vibrations, and its single points in four functionals and with spin–orbit coupling, and its ions at that structure, its Hartree–Fock orbitals and its dipole in small fields, in PySCF (9 atoms): 385 s on 4 vCPUs (AMD EPYC).", "ωB97X-D3(BJ) single points of a neutral and its cation, with the neutral's Hartree–Fock orbitals and G0W0 levels, in PySCF (9 atoms): 31 s on 4 vCPUs (Intel Xeon)."]}